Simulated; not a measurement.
{"formula": "EuBi2O4Cl", "space_group": "P4/mmm", "property": "dielectric response", "method": {"name": "r²SCAN finite displacements for the vibrations and the Born charges, by forces and Berry phases, and HSE06 perturbation theory for the electronic permittivity, at 0 K, in its magnetic order and averaged over that order's domains", "program": "dft", "known_error": "In our tests of this method on magnetic insulators in which HSE06 gave a value, most of them with a U, the electronic permittivity was typically 5% from the measured one (12 crystals, whose mean errors reached 10%), and the static one typically 7% (15, many measured at room temperature, whose mean errors reached 21%)."}, "notes": ["The indices and the reflectance, at normal incidence, hold well below the gap and above the vibrations, and the polarisability is by Clausius and Mossotti's relation. A single permittivity is a mean over directions, and the single index and the reflectance follow from the mean electronic permittivity. The principal indices are listed lowest first, and the birefringence is their spread.", "Tensors have x along a and y in the plane of a and b, and a Born tensor is that of the atom at its site's listed position, with a row for each direction of the field.", "The listed frequencies are harmonic, at Γ and transverse, with each degenerate set given once. Stability away from Γ wasn't calculated.", "The values leave out spin–orbit coupling.", "The remaining notes are on the crystal's structure and ground state.", "r²SCAN puts Eu's filled 4f levels too high, which narrows the gap of a compound of divalent Eu or closes it, and its volume can be 5% too small. It also binds trivalent Eu too weakly, by about 0.6 eV for each Eu atom beyond its usual error, in our test against measurement.", "Beside the open 4f shell of trivalent Ce, Eu or Yb, the gap in r²SCAN usually opens at the 4f levels, and was 4 to 8 times too narrow in our tests on five oxides.", "r²SCAN can choose the wrong magnetic order, or give one to a crystal that really has none."], "caution": "Some of these results are doubtful; see the notes after them.", "structure": {"cell": {"a": 3.891, "c": 9.032}, "sites": [["Eu", "1a", 0, 0, 0], ["Bi", "2h", 0.5, 0.5, 0.2794], ["O", "4i", 0, 0.5, 0.1583], ["Cl", "1b", 0, 0, 0.5]], "relaxed_in": "r²SCAN", "starting_structure": "a measured one from the Crystallography Open Database"}, "values": {"static_permittivity": 24.3, "electronic_permittivity": 4.95, "ionic_permittivity": 19.4, "refractive_index": 2.22, "principal_refractive_indices": [2.127, 2.272, 2.272], "birefringence": 0.144, "reflectance_below_the_gap": 0.144, "electronic_polarisability_Å3_per_formula_unit": 18.6, "static_permittivity_tensor": [[29.1, 0, 0], [0, 29.1, 0], [0, 0, 14.8]], "electronic_permittivity_tensor": [[5.16, 0, 0], [0, 5.16, 0], [0, 0, 4.53]], "born_charges_e": [{"site": "Eu", "mean": 3.73, "tensor": [[3.44, 0, 0], [0, 3.44, 0], [0, 0, 4.29]]}, {"site": "Bi", "mean": 4.3, "tensor": [[5.0, 0, 0], [0, 5.0, 0], [0, 0, 2.88]]}, {"site": "O", "mean": -2.6, "tensor": [[-3.67, 0, 0], [0, -2.11, 0], [0, 0, -2.03]]}, {"site": "Cl", "mean": -1.91, "tensor": [[-1.9, 0, 0], [0, -1.9, 0], [0, 0, -1.93]]}], "infrared_active_frequencies_cm-1": [88, 110, 113, 195, 289, 428, 449], "permittivity_that_each_adds": [9.54, 2.71, 0.12, 0.0, 5.98, 0.7, 0.31], "other_optical_frequencies_cm-1": [55, 120, 273, 320, 400, 447, 529], "highest_polar_longitudinal_frequency_cm-1": 537}, "ground_state": {"method": "r²SCAN", "program": "dft", "energy_above_hull_meV_per_atom": 0, "magnetic_order": "antiferromagnetic"}, "notes_on_the_results": {"notes": ["Those differ slightly, which adds to the error of any difference between the runs, and can by itself fail a check.", "Perturbation theory here doesn't take r²SCAN with spin, so the electronic permittivity is HSE06's, on the same structure. The field's k-mesh was a little too coarse. So HSE06's response is corrected by half of the change that PBEsol+U shows from that mesh to a converged one, since HSE06's electronic permittivity changed by about that share in our tests. Uncorrected, the mean electronic permittivity is 4.91. In our tests HSE06's electronic permittivity was 5% below the measured one in MnO, but 20 and 51% above it in two compounds of Eu.", "Of the 19.4 that the ions add to the mean permittivity, 9.54 comes from the vibration at 88 cm⁻¹ (kinetic energy 83% Cl and 14% Bi), 5.98 from that at 289 cm⁻¹ (87% O) and 2.71 from that at 110 cm⁻¹ (88% Cl). The polar vibrations' mean frequency, weighted by what each adds and taken over inverse squares, is 112 cm⁻¹.", "The lowest optical vibration's kinetic energy is 96% Bi, and the highest one's 95% O.", "Where the gap without exact exchange is narrow or closed, as it is here, HSE06's electronic permittivity can be far off.", "The structure's symmetry forbids piezoelectricity.", "For comparison, the crystal was relaxed again and calculated wholly in PBEsol, with a U of 8.8 eV on Eu. Its volume there is 2.3% smaller. Its gap on the k-mesh is then 1.26 eV. That gives a mean electronic permittivity of 5.84 and a static one of 26.6, with the lowest vibration at 56 cm⁻¹. That relaxation, and any run in PBEsol with phonons or Berry phases, count in this record's times, but not in its values.", "The remaining notes are on the crystal's structure and ground state.", "Its Eu has a moment of about 6 μB, which marks it as trivalent, or nearly so. The real trivalent ion has no moment in its ground state, since its orbital moment, which is left out here, cancels its spin. r²SCAN also puts its one empty majority-spin 4f level at or just above the Fermi level, which closes any real gap or makes it far too narrow."]}, "run_times": {"this_property": ["r²SCAN finite-difference Γ-point phonons with their ground state (16 atoms, 150 k-points, spin-polarised): 5.2 min on 16 vCPUs (AMD EPYC).", "r²SCAN single point with Berry-phase polarisation, 14 runs (16 atoms, 250 k-points, spin-polarised): 19 to 77 s each on 16 vCPUs, summing to 11 min.", "HSE06 single point (16 atoms, 32 k-points, spin-polarised): 33 s on 16 vCPUs (AMD EPYC).", "HSE06 DFPT permittivity and Born charges with their ground state (16 atoms, 32 k-points, spin-polarised): 56 min on 32 vCPUs (AMD EPYC).", "PBEsol+U single point, 7 runs (16 atoms, spin-polarised): from 8 s (24 k-points, light settings) to 27 s (150 k-points) on 4 vCPUs (AMD EPYC), summing to 85 s.", "PBEsol+U search for the lowest filling of the orbitals, 3 runs (16 atoms, 12 k-points, spin-polarised, light settings): 6 to 26 s each on 4 vCPUs (AMD EPYC), summing to 39 s.", "PBEsol+U single point with band energies, 4 runs (16 atoms, 150 k-points, spin-polarised): from 11 s (bands at 16 k-points) to 20 s (bands at 65 k-points) on 16 vCPUs (AMD EPYC), summing to 62 s.", "PBEsol+U DFPT permittivity and Born charges with their ground state (16 atoms, 32 k-points, spin-polarised): 1.9 min on 16 vCPUs (AMD EPYC).", "PBEsol+U DFPT permittivity and Born charges with their ground state (16 atoms, 80 k-points, further k-points of its own for the field's response, spin-polarised): 1.7 min on 16 vCPUs (AMD EPYC).", "PBEsol+U relaxation (16 atoms, 32 k-points, spin-polarised, 7 steps): 24 s on 4 vCPUs (AMD EPYC).", "PBEsol+U relaxation (16 atoms, 150 k-points, spin-polarised, 2 steps): 14 s on 16 vCPUs (AMD EPYC).", "PBEsol+U DFPT Γ-point phonons, permittivity and Born charges with their ground state (16 atoms, 80 k-points, 192-point k-mesh for the field's response in a reduced basis, spin-polarised): 32 min on 16 vCPUs (AMD EPYC).", "Together these used 44 vCPU-hours."]}}